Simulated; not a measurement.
{"formula": "ZrCl3", "space_group": "P6_3/mcm", "property": "magnetic moments under pressure", "method": {"name": "r²SCAN+rVV10, from cells of slightly less and more volume with the shape and atoms relaxed, at 0 K", "program": "dft", "known_error": "In our tests of r²SCAN on three strongly magnetic metals, the net moment's fall with pressure was within 12% of the measured one in two of them, but three times too small in YFe₂, and in 29 crystals whose d ln m/d ln V was 1 or more, another meta-GGA found no magnetic order in half, and typically differed by a factor of two in the rest."}, "notes": ["Its molecules, chains or layers are only weakly bound to one another, so the modulus, and any slope per GPa, is rough.", "The remaining notes are on the crystal's structure and ground state.", "Without a U, r²SCAN+rVV10 can turn an insulating oxide or halide with moments into a metal.", "r²SCAN+rVV10 can give a metal moments that are too large, or that the real one lacks, and can choose the wrong order."], "values": {"log_moment_slope_with_log_volume": null, "hydrostatic_bulk_modulus_GPa": 14.1}, "structure": {"cell": {"a": 6.343, "c": 6.018}, "sites": [["Zr", "2b", 0, 0, 0], ["Cl", "6g", 0.3236, 0, 0.25]], "relaxed_in": "r²SCAN+rVV10", "starting_structure": "a calculated one from the Materials Project"}, "ground_state": {"method": "r²SCAN+rVV10", "program": "dft", "energy_above_hull_meV_per_atom": 9, "magnetic_order": "ferromagnetic", "kind_of_order_is_decided_in_this_method": false}, "notes_on_the_results": {"notes": ["With 2% less and more volume (steps of 0.02 in ln V), and the shape and atoms relaxed, in the same magnetic order, the pressure changes by +0.31 and −0.26 GPa, which is a bulk modulus of 14.1 GPa. Each 1% of volume changes a by 0.46% and c by 0.08%.", "The moments are too weak for a slope, at 0.033 μB per atom. From the squeezed cell to the stretched one, the integral of the spin density's size is 0.032, 0.033 and 0.033 μB per atom.", "The remaining notes are on the crystal's structure and ground state.", "Another structure of this formula, one from the Materials Project in space group P-1, lies 5 meV per atom below the crystal."]}, "run_times": {"this_property": ["r²SCAN+rVV10 relaxation in a fixed cell, 5 runs (8 atoms, 8×8×8 k-mesh, spin-polarised): from 9 s (1 step) to 16 s (3 steps) on 16 vCPUs (AMD EPYC), summing to 63 s."]}}